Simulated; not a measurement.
{"formula": "Ba2VBr6", "space_group": "P2_1/c", "property": "magnetic ground state among collinear orders", "method": {"name": "r²SCAN+U+rVV10 (U = 1 eV on V)", "program": "dft", "known_error": "On oxides and halides with a U in our tests, it told rightly whether a magnet has a net moment or is an antiferromagnet in 158 of 184, missed measured ordered moments by 0.3 μB on average, and gave an order to 10 of 11 that really have none. Its competing phases and elements may have used any of our builds. Put on one zero, their energies agreed within 0.13 meV per atom in nine of ten, but about one magnetic run in fifty ended in another state."}, "notes": ["The moments are spins alone, and a site's is that within a sphere whose radius is about 0.4 of its atom's shortest bond.", "In our tests on five chlorides and bromides, the gap in r²SCAN with a U was up to 1.5 eV too narrow."], "caution": "Some of these results are doubtful; see the notes after them.", "values": {"magnetic_order": "antiferromagnetic", "kind_of_order_is_decided_in_this_method": false, "net_moment_μB_per_formula_unit": 0.0, "site_moments_μB": {"V": [2.57, -2.57]}, "list_of_orders": [{"order": "the ground state's order (spins opposed in none of the V–V pairs at 6.89 Å and all at 7.30 Å)", "energy_meV_per_magnetic_atom": -0.2}, {"order": "spins opposed in none of the V–V pairs at 6.89 Å and half at 7.30 Å", "energy_meV_per_magnetic_atom": -0.1}, {"order": "parallel spins", "energy_meV_per_magnetic_atom": 0}, {"order": "spins opposed in all of the V–V pairs at 6.89 Å and all at 7.30 Å", "energy_meV_per_magnetic_atom": 0.0}]}, "structure": {"cell": {"a": 6.893, "b": 8.158, "c": 12.112, "beta": 123.51}, "sites": [["Ba", "4e", 0.287, 0.1028, 0.7434], ["V", "2a", 0, 0, 0], ["Br", "4e", 0.1664, 0.0161, 0.2545], ["Br", "4e", 0.2095, 0.7078, 0.0458], ["Br", "4e", 0.3656, 0.1691, 0.0443]], "relaxed_in": "r²SCAN+U+rVV10 (U = 1 eV on V)", "starting_structure": "a calculated one from the Alexandria database"}, "ground_state": {"method": "r²SCAN+U+rVV10", "program": "dft", "energy_above_hull_meV_per_atom": 6}, "notes_on_the_results": {"notes": ["By their coarse meshes of k-points, the list's energies can be several meV off.", "The lowest orders that were compared lie within 1 meV per magnetic atom of each other, so in this method the crystal would order only below about 10 K, if at all, unless other pairs of spins couple more strongly.", "The magnetic order is undecided, since the lowest states are too close to rank with confidence. One of them has a net moment of 3.0 μB per formula unit, and the values are for another. Spins are parallel out to 6.89 Å, and opposed in all of the V–V pairs at 7.30 Å and in all at 7.40 Å. The spins form alternating (001) layers, 5.0 Å apart. With its spins parallel, the net moment is 3.00 μB per formula unit, which counts the spin outside the spheres too.", "This is the lowest state found from seven collinear starts. The list's distances and energies, per V, are from rougher runs with fewer k-points, on the structure relaxed from parallel spins. With the full k-points, and relaxed only where that promised a gain, this state lies 0.2 meV per V below parallel spins. Relaxing this order promised next to no gain, so its structure is the one to which the parallel start relaxed. The gap depends on the order: in r²SCAN+U+rVV10 and on the same k-points, another state, with a net moment of 3.0 μB per formula unit, has a gap that is 0.13 eV narrower. The list leaves out further states, from 0.0 up."]}}